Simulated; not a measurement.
{"material": "amorphous Zr₀.₇B₀.₃O₁.₃₅N₀.₃₄ on 4H-SiC", "family": "amorphous insulators on GaN and silicon carbide", "design": {"channel": "4H-SiC", "host": "Zr", "guest": "B", "share": 0.3, "nitrogen": 0.2}, "what": "one periodic stack of amorphous Zr₀.₇B₀.₃O₁.₃₅N₀.₃₄ and 4H-SiC(0001), with two interfaces", "formula": "Zr28B12C120H24N16O62Si120", "method": "Quenched from the melt with the learned potential PET-MAD, and partly relaxed in r²SCAN with the channel's inner planes held. The barriers use this stack's line-up, HSE06 edges for the channel, and dielectric-dependent PBE0 edges for the vibrating glass. The channel is two mirrored halves, whose backs are capped with hydrogen and face each other across a gap.", "check_against_measurements": {"summary": "Barriers for holes were compared with 18 photoemission values from three groups, mostly of simple oxides on GaN. A change of insulator within one group's values was 0.63 eV off, against 1.03 eV for predicting no change, but among the metal oxides alone it was hardly better than predicting no change. Barriers for electrons failed the same check (1.6 eV off, no better than no change), and oxynitrides, the interface's own dipole and the other properties are unchecked.", "properties": {"barrier for holes": {"bar": "missed, with an error in a change of 0.63 eV, where 0.5 was allowed and predicting no change gives 1.03", "least_change_taken_as_resolved": "0.65 eV"}}, "failed": {"barrier for electrons": "an error in a change of 1.63 eV, against a bar of 0.50 and 1.60 for predicting no change"}}, "known_limit": "Against 12 measured cases on GaN and SiC, ten of this method's conduction edges were within about 0.8 eV, as often high as low. MgO's was about 3 eV too low, and that of an oxide of Al and Ti 1.5 eV too high. So a change in the barrier for electrons between insulators was no better than predicting none.", "caveats": ["By our own rule, a cell is partly crystallised if its cations' strongest Bragg peak is over half a perfect crystal's. Glassy ones have 0.15 to 0.4 of it, and some lie between.", "The hybrid's gaps of these glasses can miss those of real films by about 2 eV either way. Silica's is 9.9 eV against a measured 8.9 (Afanas'ev and Stesmans, 2000), and MgO's barriers on GaN are 2.3 eV for holes and 0.1 for electrons, against a measured 1.2 and 2.8 (Supardan and colleagues, 2019)."], "quench_ps": 13.8, "partly_crystallised": false, "strongest_bragg_peak_of_the_cations": 0.23, "barriers_ev": {"electrons": 0.23, "holes": 1.287}, "r2scan_gap_at_one_k_point_ev": 2.58, "largest_force_left_ev_angstrom": 0.03, "structure_from_learned_potential": {"lattice_angstrom": [[9.228, 5.328, 0.0], [-9.228, 5.328, 0.0], [0.0, 0.0, 44.537]], "sites_fractional": [["Si", 0.9994, 0.4977, 0.6146], ["Si", 0.1688, 0.8358, 0.6148], ["Si", 0.9995, 0.0001, 0.6145], ["Si", 0.1676, 0.3327, 0.6158], ["Si", 0.3377, 0.6744, 0.6165], ["Si", 0.3337, 0.1672, 0.6135], ["Si", 0.5033, 0.5091, 0.6168], ["Si", 0.6678, 0.8374, 0.6146], ["Si", 0.5012, 0.0025, 0.6143], ["Si", 0.6658, 0.3331, 0.6165], ["Si", 0.8317, 0.6645, 0.6159], ["Si", 0.8368, 0.1735, 0.6172], ["C", 0.1673, 0.6671, 0.6021], ["C", 0.3345, 0.0013, 0.6001], ["C", 0.1668, 0.1668, 0.6006], ["C", 0.3345, 0.5039, 0.603], ["C", 0.5011, 0.8363, 0.6005], ["C", 0.5018, 0.3388, 0.6025], ["C", 0.6685, 0.6702, 0.6011], ["C", 0.8343, 0.0051, 0.6019], ["C", 0.6688, 0.1697, 0.602], ["C", 0.8323, 0.4983, 0.6015], ["C", 0.9995, 0.8326, 0.6019], ["C", 0.002, 0.3337, 0.6009], ["Si", 0.1669, 0.6665, 0.5591], ["Si", 0.3334, 1.0, 0.5583], ["Si", 0.1664, 0.1667, 0.5585], ["Si", 0.3336, 0.5009, 0.5596], ["Si", 0.4999, 0.8336, 0.5586], ["Si", 0.5008, 0.335, 0.5592], ["Si", 0.6668, 0.667, 0.5589], ["Si", 0.8334, 0.0014, 0.5591], ["Si", 0.6676, 0.1675, 0.5591], ["Si", 0.8327, 0.4992, 0.559], ["Si", 0.9996, 0.8329, 0.559], ["Si", 0.0001, 0.3329, 0.5588], ["C", 0.1667, 0.5, 0.5448], ["C", 0.3333, 0.8333, 0.5448], ["C", 0.1667, 1.0, 0.5448], ["C", 0.3333, 0.3333, 0.5448], ["C", 0.5, 0.6667, 0.5448], ["C", 0.5, 0.1667, 0.5448], ["C", 0.6667, 0.5, 0.5448], ["C", 0.8333, 0.8333, 0.5448], ["C", 0.6667, 1.0, 0.5448], ["C", 0.8333, 0.3333, 0.5448], ["C", 0.0, 0.6667, 0.5448], ["C", 0.0, 0.1667, 0.5448], ["Si", 0.1667, 0.5, 0.5022], ["Si", 0.3333, 0.8333, 0.5022], ["Si", 0.1667, 1.0, 0.5022], ["Si", 0.3333, 0.3333, 0.5022], ["Si", 0.5, 0.6667, 0.5022], ["Si", 0.5, 0.1667, 0.5022], ["Si", 0.6667, 0.5, 0.5022], ["Si", 0.8333, 0.8333, 0.5022], ["Si", 0.6667, 1.0, 0.5022], ["Si", 0.8333, 0.3333, 0.5022], ["Si", 0.0, 0.6667, 0.5022], ["Si", 0.0, 0.1667, 0.5022], ["C", 0.1667, 0.6667, 0.4881], ["C", 0.3333, 0.0, 0.4881], ["C", 0.1667, 0.1667, 0.4881], ["C", 0.3333, 0.5, 0.4881], ["C", 0.5, 0.8333, 0.4881], ["C", 0.5, 0.3333, 0.4881], ["C", 0.6667, 0.6667, 0.4881], ["C", 0.8333, 0.0, 0.4881], ["C", 0.6667, 0.1667, 0.4881], ["C", 0.8333, 0.5, 0.4881], ["C", 0.0, 0.8333, 0.4881], ["C", 0.0, 0.3333, 0.4881], ["Si", 0.1667, 0.6667, 0.4457], ["Si", 0.3333, 0.0, 0.4457], ["Si", 0.1667, 0.1667, 0.4457], ["Si", 0.3333, 0.5, 0.4457], ["Si", 0.5, 0.8333, 0.4457], ["Si", 0.5, 0.3333, 0.4457], ["Si", 0.6667, 0.6667, 0.4457], ["Si", 0.8333, 0.0, 0.4457], ["Si", 0.6667, 0.1667, 0.4457], ["Si", 0.8333, 0.5, 0.4457], ["Si", 0.0, 0.8333, 0.4457], ["Si", 0.0, 0.3333, 0.4457], ["C", 1.0, 0.5, 0.4317], ["C", 0.1667, 0.8333, 0.4317], ["C", 0.0, 0.0, 0.4317], ["C", 0.1667, 0.3333, 0.4317], ["C", 0.3333, 0.6667, 0.4317], ["C", 0.3333, 0.1667, 0.4317], ["C", 0.5, 0.5, 0.4317], ["C", 0.6667, 0.8333, 0.4317], ["C", 0.5, 1.0, 0.4317], ["C", 0.6667, 0.3333, 0.4317], ["C", 0.8333, 0.6667, 0.4317], ["C", 0.8333, 0.1667, 0.4317], ["Si", 1.0, 0.5, 0.3892], ["Si", 0.1667, 0.8333, 0.3892], ["Si", 0.0, 0.0, 0.3892], ["Si", 0.1667, 0.3333, 0.3892], ["Si", 0.3333, 0.6667, 0.3892], ["Si", 0.3333, 0.1667, 0.3892], ["Si", 0.5, 0.5, 0.3892], ["Si", 0.6667, 0.8333, 0.3892], ["Si", 0.5, 1.0, 0.3892], ["Si", 0.6667, 0.3333, 0.3892], ["Si", 0.8333, 0.6667, 0.3892], ["Si", 0.8333, 0.1667, 0.3892], ["C", 0.1667, 0.6667, 0.375], ["C", 0.3333, 0.0, 0.375], ["C", 0.1667, 0.1667, 0.375], ["C", 0.3333, 0.5, 0.375], ["C", 0.5, 0.8333, 0.375], ["C", 0.5, 0.3333, 0.375], ["C", 0.6667, 0.6667, 0.375], ["C", 0.8333, 0.0, 0.375], ["C", 0.6667, 0.1667, 0.375], ["C", 0.8333, 0.5, 0.375], ["C", 0.0, 0.8333, 0.375], ["C", 0.0, 0.3333, 0.375], ["H", 0.1667, 0.6667, 0.351], ["H", 0.3333, 0.0, 0.351], ["H", 0.1667, 0.1667, 0.351], ["H", 0.3333, 0.5, 0.351], ["H", 0.5, 0.8333, 0.351], ["H", 0.5, 0.3333, 0.351], ["H", 0.6667, 0.6667, 0.351], ["H", 0.8333, 0.0, 0.351], ["H", 0.6667, 0.1667, 0.351], ["H", 0.8333, 0.5, 0.351], ["H", 0.0, 0.8333, 0.351], ["H", 0.0, 0.3333, 0.351], ["Si", 0.9935, 0.5012, 0.9973], ["Si", 0.1635, 0.8303, 0.9996], ["Si", 0.9936, 0.9973, 0.0025], ["Si", 0.1685, 0.3317, 0.0014], ["Si", 0.3297, 0.6608, 0.9983], ["Si", 0.3267, 0.1631, 0.9996], ["Si", 0.5029, 0.4987, 0.9993], ["Si", 0.6644, 0.8319, 0.0004], ["Si", 0.5044, 0.0011, 0.0001], ["Si", 0.6611, 0.3299, 0.9999], ["Si", 0.8353, 0.6724, 0.9979], ["Si", 0.8283, 0.164, 0.0007], ["C", 0.1646, 0.6631, 0.0129], ["C", 0.3332, 0.9988, 0.0127], ["C", 0.1636, 0.1642, 0.0149], ["C", 0.3354, 0.4995, 0.0137], ["C", 0.4954, 0.8291, 0.0133], ["C", 0.4949, 0.3298, 0.0137], ["C", 0.6672, 0.6664, 0.0137], ["C", 0.8276, 0.9986, 0.0153], ["C", 0.6662, 0.1682, 0.0152], ["C", 0.8288, 0.5008, 0.0124], ["C", 0.9993, 0.8324, 0.0148], ["C", 0.9987, 0.3338, 0.0124], ["Si", 0.1664, 0.6658, 0.0558], ["Si", 0.3334, 0.9999, 0.056], ["Si", 0.1666, 0.1663, 0.057], ["Si", 0.3342, 0.5006, 0.0564], ["Si", 0.4987, 0.8321, 0.0562], ["Si", 0.4991, 0.3327, 0.0564], ["Si", 0.6672, 0.6666, 0.0562], ["Si", 0.8319, 0.9996, 0.0571], ["Si", 0.6667, 0.1672, 0.057], ["Si", 0.8329, 0.5006, 0.0557], ["Si", 0.9996, 0.8324, 0.0567], ["Si", 0.9996, 0.3339, 0.0559], ["C", 0.1667, 0.5, 0.0705], ["C", 0.3333, 0.8333, 0.0705], ["C", 0.1667, 1.0, 0.0705], ["C", 0.3333, 0.3333, 0.0705], ["C", 0.5, 0.6667, 0.0705], ["C", 0.5, 0.1667, 0.0705], ["C", 0.6667, 0.5, 0.0705], ["C", 0.8333, 0.8333, 0.0705], ["C", 0.6667, 1.0, 0.0705], ["C", 0.8333, 0.3333, 0.0705], ["C", 0.0, 0.6667, 0.0705], ["C", 0.0, 0.1667, 0.0705], ["Si", 0.1667, 0.5, 0.1131], ["Si", 0.3333, 0.8333, 0.1131], ["Si", 0.1667, 1.0, 0.1131], ["Si", 0.3333, 0.3333, 0.1131], ["Si", 0.5, 0.6667, 0.1131], ["Si", 0.5, 0.1667, 0.1131], ["Si", 0.6667, 0.5, 0.1131], ["Si", 0.8333, 0.8333, 0.1131], ["Si", 0.6667, 1.0, 0.1131], ["Si", 0.8333, 0.3333, 0.1131], ["Si", 0.0, 0.6667, 0.1131], ["Si", 0.0, 0.1667, 0.1131], ["C", 0.1667, 0.6667, 0.1272], ["C", 0.3333, 0.0, 0.1272], ["C", 0.1667, 0.1667, 0.1272], ["C", 0.3333, 0.5, 0.1272], ["C", 0.5, 0.8333, 0.1272], ["C", 0.5, 0.3333, 0.1272], ["C", 0.6667, 0.6667, 0.1272], ["C", 0.8333, 0.0, 0.1272], ["C", 0.6667, 0.1667, 0.1272], ["C", 0.8333, 0.5, 0.1272], ["C", 0.0, 0.8333, 0.1272], ["C", 0.0, 0.3333, 0.1272], ["Si", 0.1667, 0.6667, 0.1696], ["Si", 0.3333, 0.0, 0.1696], ["Si", 0.1667, 0.1667, 0.1696], ["Si", 0.3333, 0.5, 0.1696], ["Si", 0.5, 0.8333, 0.1696], ["Si", 0.5, 0.3333, 0.1696], ["Si", 0.6667, 0.6667, 0.1696], ["Si", 0.8333, 0.0, 0.1696], ["Si", 0.6667, 0.1667, 0.1696], ["Si", 0.8333, 0.5, 0.1696], ["Si", 0.0, 0.8333, 0.1696], ["Si", 0.0, 0.3333, 0.1696], ["C", 1.0, 0.5, 0.1836], ["C", 0.1667, 0.8333, 0.1836], ["C", 0.0, 0.0, 0.1836], ["C", 0.1667, 0.3333, 0.1836], ["C", 0.3333, 0.6667, 0.1836], ["C", 0.3333, 0.1667, 0.1836], ["C", 0.5, 0.5, 0.1836], ["C", 0.6667, 0.8333, 0.1836], ["C", 0.5, 1.0, 0.1836], ["C", 0.6667, 0.3333, 0.1836], ["C", 0.8333, 0.6667, 0.1836], ["C", 0.8333, 0.1667, 0.1836], ["Si", 1.0, 0.5, 0.2261], ["Si", 0.1667, 0.8333, 0.2261], ["Si", 0.0, 0.0, 0.2261], ["Si", 0.1667, 0.3333, 0.2261], ["Si", 0.3333, 0.6667, 0.2261], ["Si", 0.3333, 0.1667, 0.2261], ["Si", 0.5, 0.5, 0.2261], ["Si", 0.6667, 0.8333, 0.2261], ["Si", 0.5, 1.0, 0.2261], ["Si", 0.6667, 0.3333, 0.2261], ["Si", 0.8333, 0.6667, 0.2261], ["Si", 0.8333, 0.1667, 0.2261], ["C", 0.1667, 0.6667, 0.2403], ["C", 0.3333, 0.0, 0.2403], ["C", 0.1667, 0.1667, 0.2403], ["C", 0.3333, 0.5, 0.2403], ["C", 0.5, 0.8333, 0.2403], ["C", 0.5, 0.3333, 0.2403], ["C", 0.6667, 0.6667, 0.2403], ["C", 0.8333, 0.0, 0.2403], ["C", 0.6667, 0.1667, 0.2403], ["C", 0.8333, 0.5, 0.2403], ["C", 0.0, 0.8333, 0.2403], ["C", 0.0, 0.3333, 0.2403], ["H", 0.1667, 0.6667, 0.2643], ["H", 0.3333, 0.0, 0.2643], ["H", 0.1667, 0.1667, 0.2643], ["H", 0.3333, 0.5, 0.2643], ["H", 0.5, 0.8333, 0.2643], ["H", 0.5, 0.3333, 0.2643], ["H", 0.6667, 0.6667, 0.2643], ["H", 0.8333, 0.0, 0.2643], ["H", 0.6667, 0.1667, 0.2643], ["H", 0.8333, 0.5, 0.2643], ["H", 0.0, 0.8333, 0.2643], ["H", 0.0, 0.3333, 0.2643], ["B", 0.0459, 0.045, 0.7421], ["O", 0.4474, 0.6732, 0.8068], ["Zr", 0.0075, 0.9377, 0.873], ["Zr", 0.4537, 0.4681, 0.8006], ["O", 0.879, 0.0429, 0.8703], ["O", 0.9579, 0.5381, 0.7606], ["B", 0.9432, 0.3528, 0.668], ["B", 0.3784, 0.6989, 0.7376], ["Zr", 0.0216, 0.5936, 0.8574], ["O", 0.3243, 0.052, 0.7652], ["O", 0.0382, 0.2641, 0.9168], ["O", 0.6372, 0.8634, 0.8364], ["O", 0.5009, 0.0072, 0.651], ["N", 0.0348, 0.336, 0.7508], ["O", 0.8172, 0.6412, 0.6519], ["N", 0.9778, 0.9899, 0.9647], ["Zr", 0.6627, 0.984, 0.8799], ["O", 0.601, 0.2623, 0.8356], ["O", 0.5176, 0.5348, 0.6541], ["O", 0.3274, 0.6344, 0.96], ["O", 0.1861, 0.8428, 0.6513], ["O", 0.9916, 0.4779, 0.6516], ["O", 0.1565, 0.3141, 0.6522], ["O", 0.4711, 0.9911, 0.8685], ["O", 0.8823, 0.6434, 0.8306], ["O", 0.9899, 0.9545, 0.8266], ["Zr", 0.2928, 0.7495, 0.8047], ["N", 0.1267, 0.5965, 0.9028], ["Zr", 0.116, 0.4579, 0.9361], ["O", 0.3196, 0.6687, 0.7083], ["O", 0.9943, 0.0016, 0.6516], ["Zr", 0.6684, 0.4958, 0.682], ["O", 0.8628, 0.3842, 0.8423], ["Zr", 0.3213, 0.7952, 0.8917], ["O", 0.4888, 0.4274, 0.7098], ["Zr", 0.0292, 0.7043, 0.9283], ["Zr", 0.4451, 0.111, 0.9353], ["O", 0.9739, 0.8842, 0.9197], ["Zr", 0.9095, 0.7877, 0.7963], ["O", 0.1584, 0.1896, 0.7491], ["Zr", 0.3936, 0.2416, 0.869], ["O", 0.5853, 0.5736, 0.9055], ["O", 0.8225, 0.5447, 0.8953], ["B", 0.9367, 0.2809, 0.7248], ["N", 0.5376, 0.0193, 0.9623], ["B", 0.9203, 0.8555, 0.9492], ["N", 0.4273, 0.9589, 0.8146], ["O", 0.3084, 0.0561, 0.8457], ["O", 0.7989, 0.1623, 0.7225], ["B", 0.1854, 0.9414, 0.7711], ["N", 0.4615, 0.424, 0.8438], ["O", 0.8023, 0.9259, 0.7822], ["B", 0.5838, 0.7436, 0.8195], ["B", 0.7277, 0.2624, 0.8412], ["B", 0.1507, 0.3103, 0.7602], ["N", 0.9336, 0.0009, 0.7199], ["Zr", 0.701, 0.9524, 0.7449], ["O", 0.5665, 0.929, 0.6999], ["Zr", 0.1171, 0.152, 0.9345], ["O", 0.6419, 0.3214, 0.963], ["O", 0.0665, 0.7845, 0.8781], ["N", 0.9931, 0.375, 0.699], ["O", 0.6616, 0.669, 0.8141], ["O", 0.1527, 0.8194, 0.9633], ["B", 0.314, 0.1258, 0.6788], ["Zr", 0.7314, 0.4479, 0.752], ["Zr", 0.5281, 0.1449, 0.7904], ["O", 0.1432, 0.8279, 0.7911], ["O", 0.2915, 0.9342, 0.916], ["Zr", 0.9566, 0.3852, 0.7936], ["O", 0.7929, 0.7792, 0.8715], ["Zr", 0.3983, 0.2381, 0.7305], ["O", 0.7993, 0.6705, 0.7583], ["O", 0.1234, 0.7678, 0.7102], ["O", 0.7133, 0.7109, 0.7007], ["Zr", 0.8527, 0.0419, 0.8236], ["O", 0.6785, 0.1003, 0.9175], ["N", 0.0575, 0.93, 0.7565], ["O", 0.7464, 0.3067, 0.7816], ["O", 0.0937, 0.5641, 0.8143], ["O", 0.8452, 0.5565, 0.7103], ["N", 0.8513, 0.2013, 0.6573], ["O", 0.6619, 0.8385, 0.6511], ["O", 0.5192, 0.5046, 0.9621], ["Zr", 0.9181, 0.7794, 0.7204], ["O", 0.9892, 0.2318, 0.809], ["Zr", 0.6963, 0.5844, 0.8613], ["O", 0.5979, 0.0294, 0.7656], ["Zr", 0.5378, 0.7157, 0.6834], ["O", 0.1827, 0.3289, 0.9644], ["N", 0.5243, 0.2821, 0.9052], ["Zr", 0.0249, 0.1493, 0.6801], ["O", 0.6575, 0.8255, 0.9634], ["O", 0.5199, 0.7384, 0.7405], ["N", 0.3968, 0.0776, 0.6967], ["O", 0.1906, 0.1376, 0.8919], ["O", 0.6569, 0.3246, 0.6546], ["B", 0.4016, 0.0022, 0.843], ["Zr", 0.6645, 0.4665, 0.9294], ["O", 0.3592, 0.7029, 0.6534], ["Zr", 0.6332, 0.1413, 0.6872], ["N", 0.5183, 0.348, 0.7722], ["Zr", 0.3203, 0.8553, 0.6826], ["O", 0.6306, 0.294, 0.718], ["O", 0.2234, 0.1568, 0.6957], ["O", 0.2749, 0.6795, 0.7583], ["N", 0.8504, 0.7018, 0.9583], ["O", 0.3125, 0.158, 0.9618], ["N", 0.9887, 0.5121, 0.9585], ["N", 0.5074, 0.7932, 0.9004], ["O", 0.2507, 0.7266, 0.85], ["B", 0.6794, 0.0876, 0.9484], ["O", 0.3353, 0.1627, 0.6497], ["Zr", 0.0847, 0.5724, 0.7256], ["Zr", 0.5208, 0.6799, 0.9353], ["O", 0.8091, 0.1515, 0.9638], ["O", 0.2602, 0.3989, 0.7788], ["O", 0.7254, 0.1319, 0.8412]]}, "structure_after_r2scan": {"lattice_angstrom": [[9.228, 5.328, 0.0], [-9.228, 5.328, 0.0], [0.0, 0.0, 44.537]], "sites_fractional": [["Si", 0.9993, 0.497, 0.6146], ["Si", 0.1689, 0.8351, 0.6147], ["Si", 0.9993, 0.9991, 0.6144], ["Si", 0.1672, 0.3316, 0.6158], ["Si", 0.3374, 0.6731, 0.6163], ["Si", 0.3337, 0.1663, 0.6136], ["Si", 0.5031, 0.5075, 0.6166], ["Si", 0.6677, 0.8362, 0.6146], ["Si", 0.5009, 0.0013, 0.6142], ["Si", 0.6655, 0.3322, 0.6163], ["Si", 0.8319, 0.6636, 0.6159], ["Si", 0.836, 0.1723, 0.617], ["C", 0.167, 0.6663, 0.6021], ["C", 0.3345, 0.0007, 0.6002], ["C", 0.1669, 0.166, 0.6007], ["C", 0.3341, 0.5025, 0.603], ["C", 0.5012, 0.8355, 0.6004], ["C", 0.5014, 0.3376, 0.6024], ["C", 0.6686, 0.6694, 0.6011], ["C", 0.8341, 0.0039, 0.6019], ["C", 0.6682, 0.1686, 0.6018], ["C", 0.8327, 0.4978, 0.6014], ["C", 0.9996, 0.832, 0.602], ["C", 0.0021, 0.3332, 0.6009], ["Si", 0.1668, 0.6663, 0.5591], ["Si", 0.3334, 0.9998, 0.5583], ["Si", 0.1664, 0.1665, 0.5586], ["Si", 0.3335, 0.5006, 0.5595], ["Si", 0.5, 0.8334, 0.5586], ["Si", 0.5008, 0.3348, 0.5592], ["Si", 0.6668, 0.6669, 0.5589], ["Si", 0.8333, 0.0012, 0.5591], ["Si", 0.6674, 0.1673, 0.5591], ["Si", 0.8327, 0.4991, 0.559], ["Si", 0.9997, 0.8328, 0.5591], ["Si", 0.0001, 0.3327, 0.5588], ["C", 0.1667, 0.5, 0.5448], ["C", 0.3333, 0.8333, 0.5448], ["C", 0.1667, 1.0, 0.5448], ["C", 0.3333, 0.3333, 0.5448], ["C", 0.5, 0.6667, 0.5448], ["C", 0.5, 0.1667, 0.5448], ["C", 0.6667, 0.5, 0.5448], ["C", 0.8333, 0.8333, 0.5448], ["C", 0.6667, 1.0, 0.5448], ["C", 0.8333, 0.3333, 0.5448], ["C", 0.0, 0.6667, 0.5448], ["C", 0.0, 0.1667, 0.5448], ["Si", 0.1667, 0.5, 0.5022], ["Si", 0.3333, 0.8333, 0.5022], ["Si", 0.1667, 1.0, 0.5022], ["Si", 0.3333, 0.3333, 0.5022], ["Si", 0.5, 0.6667, 0.5022], ["Si", 0.5, 0.1667, 0.5022], ["Si", 0.6667, 0.5, 0.5022], ["Si", 0.8333, 0.8333, 0.5022], ["Si", 0.6667, 1.0, 0.5022], ["Si", 0.8333, 0.3333, 0.5022], ["Si", 0.0, 0.6667, 0.5022], ["Si", 0.0, 0.1667, 0.5022], ["C", 0.1667, 0.6667, 0.4881], ["C", 0.3333, 0.0, 0.4881], ["C", 0.1667, 0.1667, 0.4881], ["C", 0.3333, 0.5, 0.4881], ["C", 0.5, 0.8333, 0.4881], ["C", 0.5, 0.3333, 0.4881], ["C", 0.6667, 0.6667, 0.4881], ["C", 0.8333, 0.0, 0.4881], ["C", 0.6667, 0.1667, 0.4881], ["C", 0.8333, 0.5, 0.4881], ["C", 0.0, 0.8333, 0.4881], ["C", 0.0, 0.3333, 0.4881], ["Si", 0.1667, 0.6667, 0.4457], ["Si", 0.3333, 0.0, 0.4457], ["Si", 0.1667, 0.1667, 0.4457], ["Si", 0.3333, 0.5, 0.4457], ["Si", 0.5, 0.8333, 0.4457], ["Si", 0.5, 0.3333, 0.4457], ["Si", 0.6667, 0.6667, 0.4457], ["Si", 0.8333, 0.0, 0.4457], ["Si", 0.6667, 0.1667, 0.4457], ["Si", 0.8333, 0.5, 0.4457], ["Si", 0.0, 0.8333, 0.4457], ["Si", 0.0, 0.3333, 0.4457], ["C", 1.0, 0.5, 0.4317], ["C", 0.1667, 0.8333, 0.4317], ["C", 0.0, 0.0, 0.4317], ["C", 0.1667, 0.3333, 0.4317], ["C", 0.3333, 0.6667, 0.4317], ["C", 0.3333, 0.1667, 0.4317], ["C", 0.5, 0.5, 0.4317], ["C", 0.6667, 0.8333, 0.4317], ["C", 0.5, 1.0, 0.4317], ["C", 0.6667, 0.3333, 0.4317], ["C", 0.8333, 0.6667, 0.4317], ["C", 0.8333, 0.1667, 0.4317], ["Si", 1.0, 0.5, 0.3892], ["Si", 0.1667, 0.8333, 0.3892], ["Si", 0.0, 0.0, 0.3892], ["Si", 0.1667, 0.3333, 0.3892], ["Si", 0.3333, 0.6667, 0.3892], ["Si", 0.3333, 0.1667, 0.3892], ["Si", 0.5, 0.5, 0.3892], ["Si", 0.6667, 0.8333, 0.3892], ["Si", 0.5, 1.0, 0.3892], ["Si", 0.6667, 0.3333, 0.3892], ["Si", 0.8333, 0.6667, 0.3892], ["Si", 0.8333, 0.1667, 0.3892], ["C", 0.1667, 0.6667, 0.375], ["C", 0.3333, 0.0, 0.375], ["C", 0.1667, 0.1667, 0.375], ["C", 0.3333, 0.5, 0.375], ["C", 0.5, 0.8333, 0.375], ["C", 0.5, 0.3333, 0.375], ["C", 0.6667, 0.6667, 0.375], ["C", 0.8333, 0.0, 0.375], ["C", 0.6667, 0.1667, 0.375], ["C", 0.8333, 0.5, 0.375], ["C", 0.0, 0.8333, 0.375], ["C", 0.0, 0.3333, 0.375], ["H", 0.1667, 0.6667, 0.351], ["H", 0.3333, 0.0, 0.351], ["H", 0.1667, 0.1667, 0.351], ["H", 0.3333, 0.5, 0.351], ["H", 0.5, 0.8333, 0.351], ["H", 0.5, 0.3333, 0.351], ["H", 0.6667, 0.6667, 0.351], ["H", 0.8333, 0.0, 0.351], ["H", 0.6667, 0.1667, 0.351], ["H", 0.8333, 0.5, 0.351], ["H", 0.0, 0.8333, 0.351], ["H", 0.0, 0.3333, 0.351], ["Si", 0.9954, 0.502, 0.9974], ["Si", 0.1657, 0.8315, 0.0005], ["Si", 0.9941, 0.9975, 0.0026], ["Si", 0.1693, 0.3312, 0.0011], ["Si", 0.331, 0.6604, 0.9984], ["Si", 0.3275, 0.1626, 0.9999], ["Si", 0.5035, 0.4979, 0.9994], ["Si", 0.6653, 0.8314, 0.0005], ["Si", 0.5052, 0.0008, 0.0001], ["Si", 0.6626, 0.3301, 0.9998], ["Si", 0.8368, 0.6723, 0.9978], ["Si", 0.8288, 0.1639, 0.0009], ["C", 0.1661, 0.6636, 0.0131], ["C", 0.3347, 0.9993, 0.0132], ["C", 0.1643, 0.1641, 0.0149], ["C", 0.3359, 0.4988, 0.0137], ["C", 0.4964, 0.829, 0.0133], ["C", 0.4959, 0.3294, 0.0137], ["C", 0.6682, 0.6662, 0.0136], ["C", 0.8282, 0.9985, 0.0154], ["C", 0.6668, 0.1681, 0.0153], ["C", 0.83, 0.5007, 0.0125], ["C", 0.0003, 0.8326, 0.015], ["C", 0.9996, 0.3338, 0.0123], ["Si", 0.1667, 0.6657, 0.0559], ["Si", 0.3339, 0.0001, 0.0562], ["Si", 0.1666, 0.1662, 0.057], ["Si", 0.3342, 0.5003, 0.0563], ["Si", 0.4987, 0.8321, 0.0562], ["Si", 0.4991, 0.3325, 0.0563], ["Si", 0.6674, 0.6665, 0.0561], ["Si", 0.8317, 0.9994, 0.0571], ["Si", 0.6666, 0.1671, 0.0569], ["Si", 0.8329, 0.5006, 0.0556], ["Si", 0.9995, 0.8324, 0.0567], ["Si", 0.9997, 0.3338, 0.0558], ["C", 0.1667, 0.5, 0.0705], ["C", 0.3333, 0.8333, 0.0705], ["C", 0.1667, 1.0, 0.0705], ["C", 0.3333, 0.3333, 0.0705], ["C", 0.5, 0.6667, 0.0705], ["C", 0.5, 0.1667, 0.0705], ["C", 0.6667, 0.5, 0.0705], ["C", 0.8333, 0.8333, 0.0705], ["C", 0.6667, 1.0, 0.0705], ["C", 0.8333, 0.3333, 0.0705], ["C", 0.0, 0.6667, 0.0705], ["C", 0.0, 0.1667, 0.0705], ["Si", 0.1667, 0.5, 0.1131], ["Si", 0.3333, 0.8333, 0.1131], ["Si", 0.1667, 1.0, 0.1131], ["Si", 0.3333, 0.3333, 0.1131], ["Si", 0.5, 0.6667, 0.1131], ["Si", 0.5, 0.1667, 0.1131], ["Si", 0.6667, 0.5, 0.1131], ["Si", 0.8333, 0.8333, 0.1131], ["Si", 0.6667, 1.0, 0.1131], ["Si", 0.8333, 0.3333, 0.1131], ["Si", 0.0, 0.6667, 0.1131], ["Si", 0.0, 0.1667, 0.1131], ["C", 0.1667, 0.6667, 0.1272], ["C", 0.3333, 0.0, 0.1272], ["C", 0.1667, 0.1667, 0.1272], ["C", 0.3333, 0.5, 0.1272], ["C", 0.5, 0.8333, 0.1272], ["C", 0.5, 0.3333, 0.1272], ["C", 0.6667, 0.6667, 0.1272], ["C", 0.8333, 0.0, 0.1272], ["C", 0.6667, 0.1667, 0.1272], ["C", 0.8333, 0.5, 0.1272], ["C", 0.0, 0.8333, 0.1272], ["C", 0.0, 0.3333, 0.1272], ["Si", 0.1667, 0.6667, 0.1696], ["Si", 0.3333, 0.0, 0.1696], ["Si", 0.1667, 0.1667, 0.1696], ["Si", 0.3333, 0.5, 0.1696], ["Si", 0.5, 0.8333, 0.1696], ["Si", 0.5, 0.3333, 0.1696], ["Si", 0.6667, 0.6667, 0.1696], ["Si", 0.8333, 0.0, 0.1696], ["Si", 0.6667, 0.1667, 0.1696], ["Si", 0.8333, 0.5, 0.1696], ["Si", 0.0, 0.8333, 0.1696], ["Si", 0.0, 0.3333, 0.1696], ["C", 1.0, 0.5, 0.1836], ["C", 0.1667, 0.8333, 0.1836], ["C", 0.0, 0.0, 0.1836], ["C", 0.1667, 0.3333, 0.1836], ["C", 0.3333, 0.6667, 0.1836], ["C", 0.3333, 0.1667, 0.1836], ["C", 0.5, 0.5, 0.1836], ["C", 0.6667, 0.8333, 0.1836], ["C", 0.5, 1.0, 0.1836], ["C", 0.6667, 0.3333, 0.1836], ["C", 0.8333, 0.6667, 0.1836], ["C", 0.8333, 0.1667, 0.1836], ["Si", 1.0, 0.5, 0.2261], ["Si", 0.1667, 0.8333, 0.2261], ["Si", 0.0, 0.0, 0.2261], ["Si", 0.1667, 0.3333, 0.2261], ["Si", 0.3333, 0.6667, 0.2261], ["Si", 0.3333, 0.1667, 0.2261], ["Si", 0.5, 0.5, 0.2261], ["Si", 0.6667, 0.8333, 0.2261], ["Si", 0.5, 1.0, 0.2261], ["Si", 0.6667, 0.3333, 0.2261], ["Si", 0.8333, 0.6667, 0.2261], ["Si", 0.8333, 0.1667, 0.2261], ["C", 0.1667, 0.6667, 0.2403], ["C", 0.3333, 0.0, 0.2403], ["C", 0.1667, 0.1667, 0.2403], ["C", 0.3333, 0.5, 0.2403], ["C", 0.5, 0.8333, 0.2403], ["C", 0.5, 0.3333, 0.2403], ["C", 0.6667, 0.6667, 0.2403], ["C", 0.8333, 0.0, 0.2403], ["C", 0.6667, 0.1667, 0.2403], ["C", 0.8333, 0.5, 0.2403], ["C", 0.0, 0.8333, 0.2403], ["C", 0.0, 0.3333, 0.2403], ["H", 0.1667, 0.6667, 0.2643], ["H", 0.3333, 0.0, 0.2643], ["H", 0.1667, 0.1667, 0.2643], ["H", 0.3333, 0.5, 0.2643], ["H", 0.5, 0.8333, 0.2643], ["H", 0.5, 0.3333, 0.2643], ["H", 0.6667, 0.6667, 0.2643], ["H", 0.8333, 0.0, 0.2643], ["H", 0.6667, 0.1667, 0.2643], ["H", 0.8333, 0.5, 0.2643], ["H", 0.0, 0.8333, 0.2643], ["H", 0.0, 0.3333, 0.2643], ["B", 0.0478, 0.0413, 0.742], ["O", 0.4484, 0.67, 0.807], ["Zr", 0.0058, 0.9317, 0.8731], ["Zr", 0.4547, 0.4641, 0.8002], ["O", 0.8838, 0.0409, 0.8699], ["O", 0.9601, 0.5322, 0.7604], ["B", 0.942, 0.3492, 0.6677], ["B", 0.3776, 0.6936, 0.7373], ["Zr", 0.0184, 0.5871, 0.8574], ["O", 0.3256, 0.0469, 0.7654], ["O", 0.0374, 0.2595, 0.9168], ["O", 0.6403, 0.8601, 0.836], ["O", 0.5008, 0.0041, 0.651], ["N", 0.038, 0.3315, 0.7498], ["O", 0.818, 0.6402, 0.6519], ["N", 0.9774, 0.9894, 0.9649], ["Zr", 0.6664, 0.9782, 0.8801], ["O", 0.6004, 0.2527, 0.8354], ["O", 0.5169, 0.5311, 0.654], ["O", 0.3304, 0.634, 0.9601], ["O", 0.1859, 0.841, 0.6513], ["O", 0.9914, 0.4756, 0.6515], ["O", 0.1555, 0.3121, 0.6523], ["O", 0.4733, 0.9855, 0.8696], ["O", 0.8826, 0.6386, 0.8301], ["O", 0.9885, 0.947, 0.8266], ["Zr", 0.2928, 0.7449, 0.8043], ["N", 0.1285, 0.5917, 0.9026], ["Zr", 0.1139, 0.4538, 0.9361], ["O", 0.3196, 0.665, 0.7081], ["O", 0.9936, 0.9999, 0.6515], ["Zr", 0.6705, 0.4941, 0.6815], ["O", 0.8632, 0.3789, 0.8415], ["Zr", 0.3246, 0.783, 0.8909], ["O", 0.4915, 0.4226, 0.7098], ["Zr", 0.0425, 0.7127, 0.9293], ["Zr", 0.4307, 0.0929, 0.9351], ["O", 0.9812, 0.8895, 0.9201], ["Zr", 0.9108, 0.7826, 0.796], ["O", 0.1623, 0.1858, 0.7489], ["Zr", 0.3912, 0.2352, 0.8689], ["O", 0.582, 0.5625, 0.9054], ["O", 0.8116, 0.5262, 0.893], ["B", 0.9374, 0.2756, 0.7245], ["N", 0.5368, 0.0188, 0.962], ["B", 0.9229, 0.856, 0.9494], ["N", 0.4296, 0.9524, 0.8155], ["O", 0.309, 0.0482, 0.8464], ["O", 0.7989, 0.1575, 0.7226], ["B", 0.186, 0.9362, 0.7708], ["N", 0.4633, 0.42, 0.8436], ["O", 0.8025, 0.9204, 0.7818], ["B", 0.5858, 0.7406, 0.8191], ["B", 0.7289, 0.2566, 0.8408], ["B", 0.1526, 0.3063, 0.7597], ["N", 0.935, 0.9983, 0.7201], ["Zr", 0.7016, 0.9456, 0.7444], ["O", 0.5649, 0.9255, 0.7], ["Zr", 0.1158, 0.1475, 0.9345], ["O", 0.6466, 0.3217, 0.9631], ["O", 0.0539, 0.7721, 0.8789], ["N", 0.9917, 0.3699, 0.6986], ["O", 0.6623, 0.6651, 0.8139], ["O", 0.1627, 0.8277, 0.9643], ["B", 0.314, 0.1226, 0.6786], ["Zr", 0.7314, 0.4408, 0.7521], ["Zr", 0.53, 0.1367, 0.7905], ["O", 0.1437, 0.8224, 0.7907], ["O", 0.2788, 0.9113, 0.9156], ["Zr", 0.9605, 0.3815, 0.7932], ["O", 0.7904, 0.7752, 0.8727], ["Zr", 0.3985, 0.2333, 0.7304], ["O", 0.8009, 0.6645, 0.758], ["O", 0.1221, 0.7638, 0.71], ["O", 0.7128, 0.7081, 0.7005], ["Zr", 0.855, 0.038, 0.8231], ["O", 0.6835, 0.0944, 0.9175], ["N", 0.0584, 0.9258, 0.7564], ["O", 0.749, 0.3, 0.7814], ["O", 0.0978, 0.5561, 0.8148], ["O", 0.8446, 0.5515, 0.7102], ["N", 0.8487, 0.1985, 0.657], ["O", 0.6618, 0.8365, 0.6512], ["O", 0.5205, 0.5022, 0.9623], ["Zr", 0.9181, 0.7751, 0.72], ["O", 0.9914, 0.2253, 0.8077], ["Zr", 0.6955, 0.5806, 0.8612], ["O", 0.597, 0.02, 0.7657], ["Zr", 0.5361, 0.7103, 0.6826], ["O", 0.1824, 0.3267, 0.9642], ["N", 0.5144, 0.2668, 0.9059], ["Zr", 0.0268, 0.147, 0.6801], ["O", 0.6582, 0.8241, 0.9635], ["O", 0.5188, 0.7319, 0.7403], ["N", 0.3953, 0.0737, 0.6966], ["O", 0.1904, 0.1319, 0.8917], ["O", 0.6577, 0.3245, 0.6543], ["B", 0.4037, 0.9958, 0.8438], ["Zr", 0.662, 0.454, 0.9281], ["O", 0.3579, 0.6992, 0.6532], ["Zr", 0.6346, 0.1371, 0.687], ["N", 0.5202, 0.3423, 0.7723], ["Zr", 0.3203, 0.853, 0.6822], ["O", 0.6305, 0.2858, 0.7184], ["O", 0.2229, 0.1532, 0.6955], ["O", 0.2745, 0.6749, 0.7579], ["N", 0.8562, 0.7028, 0.958], ["O", 0.3108, 0.1521, 0.962], ["N", 0.9952, 0.5177, 0.9587], ["N", 0.5126, 0.7869, 0.9003], ["O", 0.2461, 0.7279, 0.8497], ["B", 0.6803, 0.0867, 0.9484], ["O", 0.3369, 0.1637, 0.6498], ["Zr", 0.0835, 0.5677, 0.7249], ["Zr", 0.5237, 0.6746, 0.936], ["O", 0.809, 0.1519, 0.9641], ["O", 0.2618, 0.3959, 0.7783], ["O", 0.7288, 0.127, 0.8413]]}, "definitions": "The barrier for holes is the channel's valence edge less the insulator's, and that for electrons is the insulator's conduction edge less the channel's. By our own rule, the glass's valence edge passes over one filled level for every 20 anions, which in oxides usually puts it 0.2 to 0.7 eV under the highest, and with nitrogen can put it further. Its conduction edge passes over up to as many empty levels that are spread over fewer than ten atoms.", "run_times": ["r²SCAN and HSE06 on the channel's crystal (8 atoms): 8 s on 16 vCPUs (Intel Xeon).", "melt, quench and vibrations of the glass with PET-MAD, 6 runs (107 atoms): 848 to 1,834 s each on 4 vCPUs (AMD EPYC, Intel Xeon).", "r²SCAN relaxation of the glass in the DFT code, 6 runs (107 atoms): 286 to 743 s each on 16 vCPUs (Intel Xeon).", "levels of the glass in the DFT code, once with HSE06 and twice with dielectric-dependent PBE0, 6 runs (107 atoms): 267 to 460 s each on 16 vCPUs (Intel Xeon).", "melt and quench of the insulator on the channel with PET-MAD, 10 runs (286 atoms): 586 to 2,228 s each on 16 vCPUs (AMD EPYC, Intel Xeon).", "r²SCAN relaxation of the stack in the DFT code, 10 runs (382 atoms): 258 to 573 s each on 16 vCPUs (Intel Xeon)."]}